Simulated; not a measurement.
{"formula": "LaPd4Cu2Al", "space_group": "R-3m", "property": "electric field gradients and quadrupole couplings", "method": {"name": "r²SCAN", "program": "our DFT code", "known_error": "In our tests on 74 crystals, 83 quadrupole couplings of various elements lay typically 10% from the measured ones, and within 25% four times in five, though small ones can be far off."}, "notes": ["The gradients are for atoms at rest. Vzz is the tensor's principal value of largest size. A coupling is the size of eQVzz/h, for the isotope's tabulated quadrupole moment Q (Stone, IAEA, INDC(NDS)-0833, 2021). A site's number counts its element's sites in the structure's order."], "caution": "Some of these results are doubtful; see the notes after them.", "values": {"sites": {"La": {"Vzz_1e21_V_per_m2": -14.8, "asymmetry": 0.0, "isotope": "139La", "quadrupole_coupling_size_MHz": 73.5, "highest_NQR_line_MHz": 15.8}, "Pd1": {"Vzz_1e21_V_per_m2": 0.58, "asymmetry": 0.0, "isotope": "105Pd", "quadrupole_coupling_size_MHz": 9.22, "highest_NQR_line_MHz": 2.77}, "Pd2": {"Vzz_1e21_V_per_m2": 7.99, "asymmetry": 0.0, "isotope": "105Pd", "quadrupole_coupling_size_MHz": 128, "highest_NQR_line_MHz": 38.3}, "Cu": {"Vzz_1e21_V_per_m2": 2.32, "asymmetry": 0.0, "Vzz_axis": "along c (towards a neighbouring Pd)", "isotope": "63Cu", "quadrupole_coupling_size_MHz": 12.4, "highest_NQR_line_MHz": 6.18}, "Al": {"Vzz_1e21_V_per_m2": -0.3, "asymmetry": 0.0, "isotope": "27Al", "quadrupole_coupling_size_MHz": 1.07, "highest_NQR_line_MHz": 0.322}}}, "structure": {"cell": {"a": 4.276, "c": 25.184}, "sites": [["La", "3a", 0, 0, 0], ["Pd", "6c", 0, 0, 0.1325], ["Pd", "6c", 0, 0, 0.4025], ["Cu", "6c", 0, 0, 0.239], ["Al", "3b", 0, 0, 0.5]], "relaxed_in": "r²SCAN", "starting_structure": "a calculated one from the Alexandria database"}, "ground_state": {"method": "r²SCAN", "program": "our DFT code", "energy_above_hull_meV_per_atom": 104, "magnetic_order": "none"}, "notes_on_the_results": {"notes": ["By Löwdin's projections, Cu's d orbitals hold 9.76 electrons, and dxy + dx²−y² − (dxz + dyz)/2 − dz² is −0.02, with z along the axis of Vzz. These counts move charge from anions to cations, so they compare only between sites with like neighbours, and to about 0.03 electron. A positive imbalance makes Vzz more positive, but uneven p orbitals, which aren't counted, often outweigh it.", "The gradient at Pd1 and Pd2 is what is left of large parts that cancel. In our repeats of gradients over 0.3 × 10²¹ V/m² that passed our other checks, our DFT code's and VASP's sizes differed by over a quarter at 3 of 36 sites of Pd and 12 of 55 of Pt.", "At La, Pd1, Pd2 and Al, a coarser mesh of k-points may change the gradient by up to a quarter, or by 0.04 × 10²¹ V/m² where it is small."]}, "run_times": {"this_property": ["Our DFT code, r²SCAN single point with electric field gradients (8 atoms, 3,200 k-points): 37 s on 16 vCPUs (Intel Xeon).", "Our DFT code, r²SCAN single point with electric field gradients (8 atoms, 1,350 k-points): 32 s on 4 vCPUs (Intel Xeon).", "Our DFT code, r²SCAN single point (8 atoms, 722 k-points): 34 s on 4 vCPUs (Intel Xeon).", "Together these used 14 vCPU-minutes."]}}